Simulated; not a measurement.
{"formula": "KRhVS3", "space_group": "P2_1/m", "property": "refractive index and optical absorption", "method": {"name": "r²SCAN by independent particles, moved to HSE06's gap, without excitons, local fields, phonons or spin–orbit coupling", "program": "dft", "known_error": "We have no test on magnets, and in our tests on 54 other crystals with direct gaps over 1.2 eV, it missed the refractive index measured below the gap by 3% on average."}, "notes": ["HSE06 can open a false gap in a magnetic chalcogenide, pnictide or intermetallic compound of V, Cr, Fe, Co or Ni that is really a metal, or make a real gap far too wide: in one of our tests three times the measured one.", "The onsets share the error of HSE06's gap. In our tests on 44 magnetic insulators of 3d metals, HSE06 missed the measured gap, mostly an edge of absorption, by 0.7 eV on average, and was usually too wide.", "The remaining notes are on the crystal's structure and ground state.", "r²SCAN can choose the wrong magnetic order, or give one to a crystal that really has none."], "caution": "Some of these results are doubtful; see the notes after them.", "structure": {"cell": {"a": 7.941, "b": 3.579, "c": 9.396, "beta": 112.67}, "sites": [["K", "2e", 0.001, 0.25, 0.2571], ["Rh", "2e", 0.5611, 0.25, 0.3792], ["V", "2e", 0.5014, 0.25, 0.8576], ["S", "2e", 0.247, 0.25, 0.6238], ["S", "2e", 0.3103, 0.25, -0.0026], ["S", "2e", 0.6498, 0.25, 0.676]], "relaxed_in": "r²SCAN", "starting_structure": "a calculated one from the Alexandria database"}, "values": {"refractive_index_at_long_wavelengths": 3.28, "electronic_permittivity": 11.1, "refractive_index_at_589_nm": 2.92, "refractive_index_at_589_nm_by_polarisation": {"nearly perpendicular to the ab plane": 3.45, "along b": 2.39, "at 9° from a": 2.93}, "birefringence_at_long_wavelengths": 1.309, "birefringence_at_589_nm": 1.061, "abbe_number": null, "onset_of_direct_absorption_at_1_per_μm_eV": 1.1, "onset_above_band_gap_eV": 0.07, "onset_of_direct_absorption_at_10_per_μm_eV": 1.47, "direct_absorption_at_589_nm_per_μm": 39, "efficiency_of_an_ideal_solar_cell_0.5_μm_thick_by_direct_absorption_percent": 27.5}, "ground_state": {"method": "r²SCAN", "program": "dft", "energy_above_hull_meV_per_atom": 47, "magnetic_order": "antiferromagnetic"}, "notes_on_the_results": {"notes": ["Every transition is moved up by 0.63 eV, which makes the least direct gap 1.08 eV, as in HSE06. The band gap in HSE06 is 1.03 eV, and without phonons nothing is absorbed between the two.", "The transition across r²SCAN's least direct gap is weak: its Kane energy 2|p|²/m is 0.03 eV, as a mean over polarisations. The first transition at that point whose mean Kane energy is 1 eV or more lies 2.46 eV higher.", "Some polarisation reaches 1 per μm at 1.08 eV, and at 1.40 eV all of them do, a spread of 0.32 eV. The first polarisation lies nearly perpendicular to the ab plane and the last along b, 90° apart. In between, the strongest absorption falls back to 0.82 per μm, at 1.22 eV.", "Up to 8 eV, the mean ε₂, smoothed by 0.1 eV, has peaks of 14 at 1.9 eV, 7.6 at 3.5 eV, 7.1 at 4.5 eV and 5.6 at 6.3 eV.", "Light of 589 nm lies above the direct gap, so the index there is the real part of a complex one, which we haven't tested and which can change fast with the wavelength. The mean index doesn't rise from 656 nm to 486, where it is 3.68 and 2.80, so it has no Abbe number.", "The mean indices, the absorption, its onsets and the efficiency are from n and k averaged over the three principal polarisations, whose permittivities are the eigenvalues of the complex tensor. The electronic permittivity is the mean of those eigenvalues in the static limit, and so needn't be the mean index squared. At 589 nm the three polarisations have indices of 2.39, 2.87 and 3.51, and coefficients 4πk/λ of 34, 4.8 and 78 per μm. The principal polarisations aren't all linear here, so their indices differ from those of linear ones, which give the birefringence. The onsets that are given for single polarisations are for linear ones, which needn't be these. Where the polarisations differ much, a real film or powder can be far from their mean, depending on its grains' size and orientation. Strong transitions at lower photon energies push at least one polarisation's ε₁ near or below zero there. Local fields and those transitions' lifetimes would move and weaken that resonance, so the values at this wavelength are only rough.", "Sunlight (AM1.5G) offers 46.5 mA/cm² above the band gap of 1.03 eV, of which a film 500 nm thick on a mirror, with no reflection at its front, absorbs 40.4 by direct transitions. With only the radiative loss of a perfect absorber with that gap, a film's efficiency would be 27.5%. That is as uncertain as the absorption near the edge.", "The shift exceeds the gap that it corrects, so the strength of the absorption near the edge is uncertain. Where that absorption is strong, the index is uncertain too, even at long wavelengths. In a magnet one shift for all transitions is crude, and those within an ion's own shell, which colour many such crystals, are missing.", "The remaining notes are on the crystal's structure and ground state.", "Without a U, the gap in r²SCAN of a compound with moments on an open d shell can be several times too narrow."]}, "run_times": {"this_property": ["HSE06 single point with band energies, 2 runs (24 atoms, 18 k-points, bands at 9 k-points, spin-polarised): 77 s to 4.9 min each on 16 vCPUs (Intel Xeon).", "PBEsol+U single point, 4 runs (24 atoms, 6 k-points, spin-polarised): 17 to 27 s each on 4 vCPUs (Intel Xeon), summing to 88 s.", "PBEsol+U search for the lowest filling of the orbitals (24 atoms, 6 k-points, spin-polarised, light settings): 5.2 min on 4 vCPUs (Intel Xeon).", "PBEsol+U single point, 2 runs (24 atoms, 6 k-points, spin-polarised): 26 to 33 s each on 4 vCPUs (Intel Xeon).", "r²SCAN single point with independent-particle optics (24 atoms, 72 k-points, 248 bands, k·p interpolation between the k-points, spin-polarised): 3.4 min on 16 vCPUs (Intel Xeon).", "r²SCAN single point with independent-particle optics (24 atoms, 72 k-points, 1 k-point for the optics, 70 empty bands, spin-polarised): 89 s on 16 vCPUs (Intel Xeon).", "Together these used 3.5 vCPU-hours."]}}